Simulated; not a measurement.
{"formula": "K2SnHCl5", "space_group": "Cmc2_1", "property": "Bader charges", "method": {"name": "r²SCAN+rVV10, with Bader's analysis of the density", "program": "our DFT code", "known_error": "In our tests on over 100 crystals, our DFT code's and VASP's mean charges of an element differed by 0.01 e in the median, and by about 0.3 e at most, in perchlorates, where our DFT code's match a calculation with all the electrons."}, "notes": ["Sites are numbered by element in the order of the structure's list, and are given only where an element's atoms differ by 0.05 e or more.", "A Bader charge is not an oxidation state: in a salt it's usually smaller, and in an alloy it also counts how the atoms share the space.", "Our own script averages the atoms' charges, and gives any maximum of the density on a bond between two like atoms of a non-metal or metalloid to those atoms.", "The values leave out spin–orbit coupling.", "The remaining notes are on the crystal's structure and ground state.", "The gap of a halide in r²SCAN+rVV10 is typically 25 to 35% too narrow, by our tests."], "values": {"mean_charges_e": {"K": 0.86, "Sn": 1.33, "H": 0.38, "Cl": -0.69}, "charges_of_unlike_sites_e": {"Cl1": -0.76, "Cl2": -0.74, "Cl3": -0.75, "Cl4": -0.78, "Cl5": -0.41}, "mean_basin_volumes_Å3": {"K": 20.3, "Sn": 22.6, "H": 3.9, "Cl": 33.1}}, "structure": {"cell": {"a": 4.267, "b": 17.708, "c": 12.309}, "sites": [["K", "4a", 0, 0.1227, 0], ["K", "4a", 0, 0.1344, 0.3374], ["Sn", "4a", 0, 0.1745, 0.6656], ["H", "4a", 0, 0.4827, 0.3044], ["Cl", "4a", 0, 0.0187, 0.6713], ["Cl", "4a", 0, 0.3084, 0.0099], ["Cl", "4a", 0, 0.3154, 0.3238], ["Cl", "4a", 0, 0.3339, 0.6671], ["Cl", "4a", 0, 0.4948, 0.9053]], "relaxed_in": "r²SCAN+rVV10", "starting_structure": "a calculated one from the Alexandria database"}, "ground_state": {"method": "r²SCAN+rVV10", "program": "our DFT code", "energy_above_hull_meV_per_atom": 64, "magnetic_order": "none"}, "run_times": {"this_property": ["Our DFT code, r²SCAN+rVV10 single point with Bader charges (18 atoms, 120 k-points): 27 s on 16 vCPUs (Intel Xeon)."]}}